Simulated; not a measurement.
{"formula": "NiIrPt6", "space_group": "I4/mmm", "property": "electric field gradients and quadrupole couplings", "method": {"name": "r²SCAN", "program": "our DFT code", "known_error": "These runs use our DFT code's usual PAW data, as the ground state did."}, "notes": ["The gradients are for atoms at rest. Vzz is the tensor's principal value of largest size. A coupling is the size of eQVzz/h, for the isotope's tabulated quadrupole moment Q (Stone, IAEA, INDC(NDS)-0833, 2021). A site's number counts its element's sites in the structure's order.", "Spin–orbit coupling is left out, which can move the gradients at and beside Ir and Pt. In our tests it moved some heavy elements' by next to nothing, and Bi's in Bi₂Se₃ by over half.", "The gradients are those of the magnetic state, whose order, uneven filling of the orbitals or slight distortion can give a site a gradient or an asymmetry that the structure's symmetry forbids. Where it makes a site's atoms differ, the largest is given. An NQR line leaves out the hyperfine field of that order, which would split it.", "The remaining notes are on the crystal's structure and ground state.", "r²SCAN can give a metal moments that are too large, or that the real one lacks, and can choose the wrong order."], "caution": "Some of these results are doubtful; see the notes after them.", "values": {"sites": {"Ni": {"Vzz_1e21_V_per_m2": 1.03, "asymmetry": 0.0, "isotope": "61Ni", "quadrupole_coupling_size_MHz": 4.03, "highest_NQR_line_MHz": 2.02}, "Ir": {"Vzz_1e21_V_per_m2": -5.41, "asymmetry": 0.0, "Vzz_axis": "along c", "isotope": "191Ir", "quadrupole_coupling_size_MHz": 107, "highest_NQR_line_MHz": 53.3}, "Pt1": {"Vzz_1e21_V_per_m2": 0.56, "asymmetry": 0.0}, "Pt2": {"Vzz_1e21_V_per_m2": -1.49, "asymmetry": 0.01}}}, "structure": {"cell": {"a": 3.867, "c": 15.699}, "sites": [["Ni", "2a", 0, 0, 0], ["Ir", "2b", 0, 0, 0.5], ["Pt", "4e", 0, 0, 0.2517], ["Pt", "8g", 0, 0.5, 0.1185]], "relaxed_in": "r²SCAN", "starting_structure": "a calculated one from the Alexandria database"}, "ground_state": {"method": "r²SCAN", "program": "our DFT code", "energy_above_hull_meV_per_atom": 34, "magnetic_order": "ferromagnetic"}, "notes_on_the_results": {"notes": ["By Löwdin's projections in our DFT code, Ir's d orbitals hold 7.92 electrons, and dxy + dx²−y² − (dxz + dyz)/2 − dz² is +0.10, with z along the axis of Vzz. These counts move charge from anions to cations, so they compare only between sites with like neighbours, and to about 0.03 electron. A positive imbalance makes Vzz more positive, but uneven p orbitals, which aren't counted, often outweigh it.", "The gradient at Pt1 and Pt2 is what is left of large parts that cancel.", "The gradient at Ir is less sure than the known error says.", "The gradient at Ni is less sure than the known error says. In our repeats of gradients over 0.3 × 10²¹ V/m² that passed our other checks, our DFT code's and VASP's sizes differed by over a quarter at 17 of 48 sites of Ni, against 4% of the sites of most other elements.", "At Ni, Pt1 and Pt2, a coarser mesh of k-points may change the gradient by up to a quarter, or by 0.04 × 10²¹ V/m² where it is small.", "We haven't compared a gradient at Pt1 and Pt2 with measurement, so the known error doesn't cover it."]}, "run_times": {"this_property": ["Our DFT code, r²SCAN single point with electric field gradients (8 atoms, 3,456 k-points, spin-polarised): 57 s on 16 vCPUs (Intel Xeon).", "Our DFT code, r²SCAN single point with electric field gradients on a coarser k-mesh as a check (8 atoms, 1,600 k-points, spin-polarised): 1.8 min on 4 vCPUs (Intel Xeon).", "Our DFT code, r²SCAN single point (8 atoms, 800 k-points, spin-polarised): 2.6 min on 4 vCPUs (AMD EPYC).", "Together these used 33 vCPU-minutes."]}}